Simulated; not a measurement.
{"molecule": "SiCl(NMe2)2", "what": "The cross section and rate for the ionisation of chlorobis(dimethylamido)silicon by electrons, with its polarisability, in the gas", "formula": "C4H12ClN2Si", "ligands": {"NMe2": "dimethylamido"}, "about": "Each species is calculated as one molecule in vacuum, in its lowest form found. Molecules are chosen to fill series, and some have never been made.", "series": ["The ions of MCl(NMe2)2, in the gas", "The ions of Si(NMe2)2X, in the gas", "The ions of SiClX2, in the gas", "The ions of SiClₙ(NMe2)2, in the gas", "The ions of SiCl₃₋ₙ(NMe2)ₙ, in the gas", "The ions of SiCl(NMe2)ₙ, in the gas"], "method": {"structure": "The lowest form found of the neutral, a doublet, from starts that the learned potential OrbMol-v2 proposed. It was relaxed in ωB97X-D3(BJ), in PySCF.", "cross_section": "The binary-encounter-Bethe (BEB) model of Kim and Rudd (Phys. Rev. A 50, 3954), a formula with no fitted constant, on the binding and kinetic energies of Hartree–Fock orbitals from PySCF 2.15.1. Those are in def2-TZVP. The level with the largest share (95%) of the orbital that ωB97X-D3(BJ)'s ion lacks is moved to ωB97M-V's vertical ionisation energy, as is any that lies above that, and the others keep Hartree–Fock's energies, which are often too deep. The rates depend strongly on those levels, so they're rougher than the peak. It's the total over all the ions that a collision gives, but leaves out excitation followed by autoionisation. Orbitals of like energies are listed together. Atoms beyond Ne have that basis uncontracted, and SBKJC core potentials, after Huo and Kim (Chem. Phys. Lett. 319, 576). Ionisation from those cores is left out.", "on_G₀W₀'s_levels": "The same sum, on ωB97X-D3(BJ)'s orbitals in that basis, with their binding energies from PySCF's G₀W₀ (density-fitted, by analytic continuation), and with no level moved. Each estimates a band of the photoelectron spectrum, without spin–orbit coupling, though beyond about 20 eV a real band often breaks up into satellites. Levels that DFT puts deeper than 40 eV only keep DFT's energies, and are marked so. A level's make-up is Löwdin's, in the free atoms' orbitals. Each spin has levels of its own, which only roughly stand for the ion's multiplets.", "dipole_and_polarisability": "ωB97M-V without its VV10 term, in PySCF, with all electrons in x2c-TZVPPall and diffuse functions. The polarisability is the electronic part alone, from the dipole in small static fields."}, "checks_against_measurements": ["On 13 measured peak cross sections of main-group molecules (etchants, CO2 and halides of Si, Ga, Ge and Sn), BEB on Hartree–Fock's levels is off by a mean of 1.54 Å² (20.6%), and it misses the limits that were set beforehand (20% in values, 50% in their differences, and 85% of those with the right sign). Its mean signed error is -9.8%, and its largest is 3.71 Å². Its differences between related molecules are 38% off, and 10 of the 11 that are clearly not zero have the right sign. On those 13, BEB on G₀W₀'s levels is off by 22.7%, and misses the limits too. On 7 more (alcohols, oxides of nitrogen and C2H2), which are too few to judge, the two are off by 12.5% and 20.6%, or 16.1% and 19.5% with a rough value for SiMe4.", "The rates, and the cross sections away from the peak, aren't checked.", "On 240 measured photoelectron bands up to 20 eV, of 50 small closed-shell molecules with no metal (matched in order), G₀W₀ is off by a mean of 0.24 eV (1.6%) and at most 1.0 eV, which passes the limit of 3% that was set beforehand. On 58 measured first bands of closed shells, many with heavy atoms, G₀W₀ is off by a mean of 0.15 eV (1.3%) and at most 0.5 eV, which passes the limit of 3% that was set beforehand. Radicals' aren't checked.", "On 16 measured polarisabilities (of hydrides, halides, three metallocenes and OsO4), ωB97M-V is off by a mean of 0.31 Å³ (3.6%), which passes the limit of 6% that was set beforehand, as do its trends. It had no case like this one, so this counts as unchecked."], "vertical_ionisation_energy_eV": {"ωB97M-V": 7.11, "PBE0-D3(BJ)": 7.2, "r²SCAN-D4": 7.13, "B2GP-PLYP-D3(BJ)": 7.1, "CCSD(T)": 7.11}, "Hartree–Fock_orbitals_[binding_eV,kinetic_eV,electrons]": [[8.5, 29.0, 1, "moved to the ionisation energy"], [9.9, 40.6, 2], [10.0, 38.6, 1], [10.8, 33.7, 1], [12.3, 24.2, 3], [12.8, 22.0, 1], [13.5, 36.0, 2], [13.6, 30.5, 1], [14.1, 32.7, 5], [14.8, 27.5, 4], [15.2, 24.7, 1], [15.6, 24.1, 1], [16.3, 33.8, 2], [16.6, 32.5, 2], [17.1, 27.4, 3], [17.4, 27.5, 2], [17.7, 29.1, 1], [19.0, 29.7, 2], [23.0, 39.0, 2], [23.8, 34.7, 2], [26.0, 36.9, 4], [29.2, 14.6, 2], [32.6, 46.5, 3], [33.1, 45.0, 1], [306.3, 436.0, 8], [423.0, 601.8, 4]], "BEB_cross_section_Å²": {"8 eV": 0.141, "10 eV": 0.476, "12 eV": 1.17, "15 eV": 2.89, "20 eV": 7.38, "30 eV": 14.2, "50 eV": 19.9, "70 eV": 21.2, "100 eV": 20.6, "200 eV": 16.2, "500 eV": 9.47, "1000 eV": 5.72}, "its_peak": {"eV": 74, "Å²": 21.2}, "BEB_rate_coefficient_for_Maxwellian_electrons_m³_per_s": {"kT = 2 eV": {"value": 7.5e-16, "with_the_methods'_highest_and_lowest_ionisation_energies": [7.3e-16, 7.6e-16]}, "kT = 3 eV": {"value": 4.8e-15, "with_the_methods'_highest_and_lowest_ionisation_energies": [4.7e-15, 4.8e-15]}, "kT = 5 eV": {"value": 2.8e-14, "with_the_methods'_highest_and_lowest_ionisation_energies": [2.8e-14, 2.8e-14]}, "kT = 10 eV": {"value": 1.4e-13, "with_the_methods'_highest_and_lowest_ionisation_energies": [1.4e-13, 1.4e-13]}}, "on_G₀W₀'s_levels": {"G₀W₀_levels_[binding_eV,kinetic_eV,electrons,make-up]": [[7.6, 29.3, 1, "31% Si 3p, 25% N 2p"], [8.9, 41.8, 2, "69% N 2p"], [9.2, 37.9, 1, "58% N 2p"], [9.8, 35.0, 1, "46% N 2p"], [11.5, 25.6, 2, "88% Cl 3p"], [11.7, 22.5, 1, "86% Cl 3p"], [11.9, 22.2, 1, "78% Cl 3p"], [12.6, 37.1, 1, "32% N 2p, 31% C 2p"], [12.7, 37.0, 1, "33% C 2p, 31% N 2p"], [12.9, 31.1, 2, "34% Cl 3p, 21% C 2p"], [13.3, 33.4, 4, "52% C 2p, 33% H 1s"], [14.1, 28.1, 4, "59% C 2p, 37% H 1s"], [14.5, 24.6, 2, "32% C 2p, 30% Cl 3p"], [15.2, 34.2, 2, "50% C 2p, 26% N 2p"], [15.5, 32.5, 2, "48% C 2p, 26% N 2p"], [15.8, 28.1, 4, "46% C 2p, 23% N 2p"], [16.3, 29.3, 2, "42% C 2p, 29% N 2p"], [17.4, 30.5, 2, "30% C 2p, 28% N 2p"], [20.5, 40.3, 2, "31% H 1s, 24% C 2s"], [21.1, 34.9, 2, "24% H 1s, 24% C 2s"], [23.1, 38.1, 4, "48% C 2s, 31% H 1s"], [24.6, 14.9, 2, "82% Cl 3s"], [27.8, 47.2, 3, "45% N 2s, 23% C 2s"], [28.2, 45.3, 1, "46% N 2s, 21% C 2s"], [280.3, 435.5, 8, "99% C 1s", "DFT's"], [392.0, 601.4, 4, "100% N 1s", "DFT's"]], "BEB_cross_section_Å²": {"8 eV": 0.0585, "10 eV": 0.577, "12 eV": 1.49, "15 eV": 3.88, "20 eV": 9.22, "30 eV": 16.8, "50 eV": 22.9, "70 eV": 23.9, "100 eV": 23.1, "200 eV": 18.0, "500 eV": 10.4, "1000 eV": 6.27}, "its_peak": {"eV": 70, "Å²": 23.9}, "BEB_rate_coefficient_for_Maxwellian_electrons_m³_per_s": {"kT = 2 eV": 8.8e-16, "kT = 3 eV": 5.9e-15, "kT = 5 eV": 3.5e-14, "kT = 10 eV": 1.7e-13}, "agreement": "Its first level, at 7.56 eV, is 6% above ωB97M-V's vertical ionisation energy. Its peak is 13% above that on Hartree–Fock's levels, and its rate at kT = 3 eV is 23% above theirs."}, "in_ωB97M-V": {"dipole_moment_D": 2.49, "mean_polarisability_Å³": 17.0}, "atoms_in_ωB97X-D3(BJ)_Å": "Si 0.000 0.000 0.000; Cl -1.512 -0.958 -1.089; C -0.025 2.592 -1.008; N 0.677 1.328 -0.842; C 1.793 1.155 -1.757; H 0.648 3.445 -0.804; H -0.875 2.649 -0.314; H -0.414 2.704 -2.038; H 2.275 0.180 -1.590; H 2.554 1.942 -1.602; H 1.468 1.200 -2.813; C -1.866 -0.025 2.108; N -0.740 0.597 1.432; C -0.035 1.557 2.270; H -2.368 -0.741 1.445; H -2.603 0.743 2.404; H -1.547 -0.557 3.023; H -0.703 2.395 2.540; H 0.833 1.969 1.736; H 0.322 1.092 3.207", "run_times": ["ωB97X-D3(BJ) relaxations of a neutral species, with its vibrations, and its single points in four functionals and with spin–orbit coupling, and its ions at that structure, its Hartree–Fock orbitals and its dipole in small fields, in PySCF (20 atoms): 1,166 s on 8 vCPUs (AMD EPYC).", "ωB97X-D3(BJ) single points of a neutral and its cation, with the neutral's Hartree–Fock orbitals and G0W0 levels, in PySCF (20 atoms): 331 s on 8 vCPUs (AMD EPYC)."]}